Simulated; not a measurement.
{"formula": "LuTiSi", "space_group": "P4/nmm", "property": "surface energy and work function", "of": {"face": "(1 0 0)", "termination": "LuTiSi, with LuTiSi at 1.98 Å beneath it as cut"}, "method": {"name": "r²SCAN on a slab", "program": "dft", "known_error": "In our r²SCAN tests on four faces of Fe and Ni, work functions were 0.25 to 1.0 eV too low, and Fe's mean surface energy matched measurement; other magnets' are untested."}, "notes": ["The slab was started in the crystal's magnetic order, and no other was tried at the face.", "The surface stress is rough: in our test on one face of a metal, it went from 0.8 to 1.9 N/m with the mesh and the thickness.", "The moments are sizes, for each element's outermost atoms, however deep those lie. Each is within a sphere whose radius is about 0.4 of its atom's shortest bond, so a change in that bond at the face changes the value by that alone.", "The slab is bare and stoichiometric. A learned potential (PET-OMat) chose its cut and starting positions, from which r²SCAN relaxed it. A reconstruction may have been missed, and no other thickness was tried.", "The remaining notes are on the crystal's structure and ground state.", "r²SCAN can give a metal moments that are too large, or that the real one lacks, and can choose the wrong order."], "values": {"surface_energy_J_per_m2": 1.79, "work_function_eV": 3.66, "tensile_surface_stress_averaged_over_directions_N_per_m": 1.4, "outer_atoms_move_out_from_slab_middle_A": {"Lu": -0.05, "Ti": -0.05, "Si": -0.13}, "moment_within_spheres_of_topmost_atoms_μB": {"Ti": 0.82}, "their_moment_within_spheres_in_the_crystal_μB": {"Ti": 0.65}}, "structure": {"origin_choice": 2, "cell": {"a": 3.96, "c": 7.437}, "sites": [["Lu", "2c", 0.25, 0.25, 0.3481], ["Ti", "2a", 0.75, 0.25, 0], ["Si", "2c", 0.25, 0.25, 0.753]], "relaxed_in": "r²SCAN", "starting_structure": "a calculated one from the Materials Project", "slab": {"atoms": 18, "thickness_A": 11.9, "surface_cell": {"a": 3.96, "b": 7.44, "gamma": 90.0}}}, "ground_state": {"method": "r²SCAN", "program": "dft", "energy_above_hull_meV_per_atom": 0, "magnetic_order": "ferromagnetic"}, "notes_on_the_results": {"notes": ["The cut breaks 13.6 Lu–Si (2.90 Å), 6.8 Lu–Lu (3.60 Å), 6.8 Lu–Ti (3.26 Å), 6.8 Ti–Si (2.70 Å) and 6.8 Ti–Ti (2.80 Å) bonds per nm², for the two new faces together."]}, "run_times": {"this_property": ["The learned potential PET-OMat, first guess at the structure, which DFT may not use (6 atoms): 10 s on 4 vCPUs (AMD EPYC).", "The learned potential PET-OMat, screening and relaxations of candidate slabs, 3 runs (at most 96 atoms): from 29 s (1 face) to 94 s (12 faces) on 16 vCPUs (AMD EPYC), summing to 2.6 min.", "r²SCAN relaxation in a fixed cell, 5 runs (spin-polarised, cell with vacuum): from 10 s (12 atoms, 100 k-points, 4 steps) to 2.8 min (18 atoms, 50 k-points, 5 steps) on 16 vCPUs, summing to 4.6 min.", "r²SCAN single point, 7 runs (spin-polarised): from 19 s (12 atoms, 196 k-points, cell with vacuum) to 3.2 min (18 atoms, 98 k-points, cell with vacuum) on 16 vCPUs, summing to 7.2 min.", "Together these used 3.9 vCPU-hours.", "These runs were for 4 cuts of its faces together."]}}